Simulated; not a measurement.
{"formula": "Ca5MgS6", "space_group": "C2/m", "property": "phonon spectrum", "method": {"name": "harmonic phonons by finite displacements in r²SCAN", "program": "The DFT code for the forces and phonopy 4.13 for the interpolation, with our own scripts for the force constants and sums", "known_error": "In our tests of r²SCAN on insulators without moments, the highest optical frequency at Γ, without any longitudinal shift, was typically 1.3% from the measured one (91 crystals) and the entropy at 298 K 1.2% (62), with nine in ten within about 6 and 4%, but one soft polar mode was 30% too low."}, "notes": ["The force constants are from frozen waves at 6 distinct wavevectors, on a superlattice that is at least 13 Å across.", "The LO–TO splitting is from Born charges and ε∞ found by perturbation theory with r²SCAN.", "The optical frequencies at Γ are without the shift of the longitudinal modes.", "The sums over the modes are given whether or not the crystal survives to each temperature, and leave out anharmonicity and thermal expansion.", "An instability between the calculated wavevectors could be missed, as could a weak one to a uniform strain.", "The Debye temperature is that of a Debye spectrum with the same mean frequency, and can lie far from the usual one, which rests on the sound waves.", "The dispersion's lines are in the reciprocal axes of the conventional cell, and run from Γ up to the wave that doubles the primitive cell. A point with * is interpolated, which is least sure for the lowest branches, and can make a real mode imaginary. At ζ = 0 the longitudinal modes have their shift for that direction.", "Wavevectors q are in the reciprocal axes of the conventional cell. After ≡ comes the shortest equivalent one.", "The remaining notes are on the crystal's structure and ground state.", "The gap in r²SCAN is typically 20 to 30% too narrow, by our tests."], "structure": {"cell": {"a": 6.885, "b": 11.929, "c": 6.882, "beta": 109.48}, "sites": [["Ca", "2a", 0, 0, 0], ["Ca", "4g", 0, 0.3327, 0], ["Ca", "4h", 0, 0.1664, 0.5], ["Mg", "2d", 0, 0.5, 0.5], ["S", "4i", 0.2592, 0, 0.7421], ["S", "8j", 0.2426, 0.3387, 0.7439]], "relaxed_in": "r²SCAN", "starting_structure": "a calculated one from the Alexandria database"}, "values": {"has_imaginary_modes": false, "highest_frequency_cm-1": 362, "optical_frequencies_at_gamma_cm-1": [147, 149, 152, 155, 157, 163, 164, 166, 167, 168, 174, 174, 188, 195, 195, 218, 220, 220, 223, 223, 224, 238, 241, 241, 257, 260, 263, 265, 270, 271, 272, 283, 290], "highest_longitudinal_frequency_at_gamma_cm-1": 362, "frequencies_at_zone_boundary_cm-1": {"q = (0, 0, 1/2)": [97, 99, 106, 107, 153, 154, 156, 159, 161, 162, 163, 167, 168, 168, 173, 184, 184, 186, 211, 219, 220, 222, 227, 235, 236, 239, 247, 249, 257, 261, 261, 269, 270, 273, 343, 347], "q = (1, 0, 0) ≡ (0, 1, 0)": [98, 103, 113, 116, 124, 125, 152, 153, 159, 163, 164, 167, 167, 173, 173, 178, 183, 186, 200, 209, 220, 220, 222, 224, 243, 245, 255, 258, 263, 263, 267, 274, 282, 291, 323, 336], "q = (1/2, 1/2, 0)": [99, 107, 111, 118, 140, 142, 148, 149, 159, 160, 164, 168, 170, 176, 176, 188, 192, 194, 204, 206, 211, 220, 225, 239, 246, 249, 249, 253, 256, 257, 266, 267, 278, 280, 321, 328], "q = (1/2, 1/2, 1/2)": [103, 113, 118, 123, 124, 128, 134, 139, 147, 150, 156, 165, 170, 172, 180, 185, 192, 195, 201, 202, 213, 221, 227, 233, 246, 247, 254, 261, 262, 265, 268, 281, 283, 290, 309, 313], "q = (1, 0, 1/2) ≡ (0, 1, 1/2)": [113, 119, 122, 127, 127, 135, 135, 138, 140, 150, 160, 162, 178, 178, 180, 190, 196, 202, 209, 212, 213, 220, 228, 238, 243, 247, 248, 252, 252, 262, 270, 278, 289, 291, 296, 301]}, "dispersion_cm-1": {"(ζ, 0, 0)": {"ζ = 0": [0, 0, 0, 149, 149, 153, 155, 157, 163, 164, 167, 168, 169, 174, 174, 191, 195, 214, 219, 219, 220, 223, 223, 224, 241, 241, 245, 257, 263, 264, 270, 271, 272, 283, 290, 361], "ζ = 1/2*": [103, 105, 118, 119, 131, 135, 146, 156, 157, 159, 162, 165, 166, 176, 182, 182, 188, 200, 210, 213, 222, 223, 223, 237, 240, 241, 249, 249, 256, 259, 265, 270, 279, 288, 298, 344], "ζ = 1": [98, 103, 113, 116, 124, 125, 152, 153, 159, 163, 164, 167, 167, 173, 173, 178, 183, 186, 200, 209, 220, 220, 222, 224, 243, 245, 255, 258, 263, 263, 267, 274, 282, 291, 323, 336]}, "(0, ζ, 0)": {"ζ = 0": [0, 0, 0, 147, 149, 152, 155, 161, 163, 164, 166, 168, 168, 174, 174, 188, 195, 214, 218, 219, 220, 223, 224, 230, 238, 241, 250, 257, 260, 265, 268, 271, 272, 283, 290, 361], "ζ = 1/2*": [51, 58, 89, 131, 139, 151, 154, 155, 157, 162, 162, 167, 168, 171, 175, 176, 188, 197, 203, 209, 221, 225, 233, 234, 237, 245, 260, 261, 265, 268, 269, 275, 277, 281, 290, 354], "ζ = 1": [98, 103, 113, 116, 124, 125, 152, 153, 159, 163, 164, 167, 167, 173, 173, 178, 183, 186, 200, 209, 220, 220, 222, 224, 243, 245, 255, 258, 263, 263, 267, 274, 282, 291, 323, 336]}, "(0, 0, ζ)": {"ζ = 0": [0, 0, 0, 148, 149, 154, 155, 157, 164, 165, 166, 167, 168, 174, 174, 192, 195, 213, 219, 220, 220, 223, 223, 224, 241, 241, 247, 257, 263, 263, 270, 271, 272, 283, 290, 361], "ζ = 1/4*": [54, 54, 84, 136, 139, 152, 153, 157, 162, 163, 165, 166, 169, 174, 178, 188, 190, 210, 220, 220, 223, 223, 225, 231, 236, 237, 240, 253, 259, 262, 264, 266, 271, 274, 322, 358], "ζ = 1/2": [97, 99, 106, 107, 153, 154, 156, 159, 161, 162, 163, 167, 168, 168, 173, 184, 184, 186, 211, 219, 220, 222, 227, 235, 236, 239, 247, 249, 257, 261, 261, 269, 270, 273, 343, 347]}}, "density_of_states": {"bin_width_cm-1": 20, "percent_of_modes": [0, 0, 0, 1, 2, 4, 8, 13, 12, 9, 9, 9, 12, 12, 4, 2, 2, 1, 0]}, "mean_frequency_cm-1": 203, "mean_frequency_by_element_cm-1": {"Ca": 191, "Mg": 174, "S": 217}, "debye_temperature_of_the_mean_frequency_K": 388, "widest_gap_cm-1": 0, "zero_point_energy_meV_per_atom": 37.7, "vibrational_free_energy_meV_per_atom": {"50 K": 38, "100 K": 35, "200 K": 22, "298 K": -3, "600 K": -119, "1000 K": -331}, "vibrational_entropy_J_per_K_mol_atoms": {"50 K": 1.3, "100 K": 7.1, "200 K": 19.1, "298 K": 27.9, "600 K": 44.5, "1000 K": 57.1}, "isochoric_heat_capacity_J_per_K_mol_atoms": {"50 K": 4.0, "100 K": 13.1, "200 K": 20.8, "298 K": 22.9, "600 K": 24.4, "1000 K": 24.8}, "isochoric_specific_heat_at_298_K_J_per_g_K": 0.659, "mean_on_site_force_constant_N_per_m": {"Ca": 95, "Mg": 47, "S": 95}, "rms_displacement_along_one_axis_at_298_K_Å": {"Ca": 0.089, "Mg": 0.114, "S": 0.087}, "rms_displacement_along_one_axis_at_0_K_Å": {"Ca": 0.05, "Mg": 0.066, "S": 0.052}, "rms_displacement_by_axis_at_298_K_Å": {"Ca": {"a": 0.089, "b": 0.088, "c": 0.089}, "Mg": {"a": 0.113, "b": 0.115, "c": 0.114}, "S": {"a": 0.087, "b": 0.087, "c": 0.088}}}, "ground_state": {"method": "r²SCAN", "program": "dft", "energy_above_hull_meV_per_atom": 24, "magnetic_order": "none"}, "notes_on_the_results": {"notes": ["The zone's boundary is listed only where a wave doubles the cell. The softest mode there has 56% of its kinetic energy on Ca and 44% on S, and moves the atoms mostly along a. Ca moves furthest.", "The spectrum has no gap wider than 6 cm⁻¹."]}, "run_times": {"this_property": ["r²SCAN single point, 27 runs (12 atoms, 4×4×4 k-mesh): 14 to 19 s each on 4 vCPUs (AMD EPYC), summing to 7.7 min.", "r²SCAN single point, 73 runs (24 atoms, 32 k-points): 6 to 17 s each on 16 vCPUs, summing to 14 min.", "r²SCAN DFPT permittivity and Born charges with their ground state (12 atoms, 36 k-points, further k-points of its own for the field's response): 19 s on 16 vCPUs (AMD EPYC).", "phonopy, phonon spectrum and thermal properties from given force constants (12 atoms): 11 s on 4 vCPUs (Intel Xeon).", "phonopy, phonon density of states from given force constants (12 atoms): 6 s on 4 vCPUs (Intel Xeon).", "phonopy, phonon dispersion from given force constants (12 atoms): 2 s on 4 vCPUs (Intel Xeon).", "Together these used 4.4 vCPU-hours."]}}